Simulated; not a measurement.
{"formula": "Zr3Co2Ga3", "space_group": "Cmcm", "property": "altermagnetism and spin splitting", "method": {"name": "r²SCAN", "program": "dft", "known_error": "Its classing of a given order agreed with a second analysis for all 137 antiferromagnets in our tests, so it is as sure as the calculated order and structure."}, "notes": ["In the calculated order, spins are opposed in half of the Co–Co pairs at 3.71 Å and in all at 3.79 Å. The real crystal's pattern can be another.", "The remaining notes are on the crystal's structure and ground state.", "r²SCAN puts the magnetic metals Cr, Fe and Co too low in energy beside many of their compounds, so one that has been made can seem unstable, most of all where that element is among its competing phases.", "r²SCAN can give a metal moments that are too large, or that the real one lacks, and can choose the wrong order."], "caution": "The crystal's structure or ground state is in some doubt; see the notes after the results.", "values": {"is_altermagnet": false, "largest_spin_moment_within_a_sphere_μB": 1.1, "best_other_order_less_best_altermagnet_meV_per_magnetic_atom": -52}, "structure": {"cell": {"a": 3.995, "b": 9.874, "c": 13.559}, "sites": [["Zr", "4c", 0, 0.1507, 0.25], ["Zr", "8f", 0, 0.4261, 0.1121], ["Co", "8f", 0, 0.2961, 0.6104], ["Ga", "4c", 0, 0.8596, 0.25], ["Ga", "8f", 0, 0.1292, 0.0347]], "relaxed_in": "r²SCAN", "starting_structure": "a calculated one from the Alexandria database"}, "ground_state": {"method": "r²SCAN", "program": "dft", "energy_above_hull_meV_per_atom": 72, "magnetic_order": "antiferromagnetic"}, "notes_on_the_results": {"notes": ["It isn't an altermagnet, since a translation takes one spin's atoms to the other's, which makes the two spins' bands the same at every k-point. Of the orders that were searched, the best altermagnet lies 52 meV per Co higher. That compares the best order of each sort on the structure and k-points of the search's rougher runs, and so leaves out what each gains by relaxing.", "The remaining notes are on the crystal's structure and ground state.", "In its magnetic order, a distortion strains the crystal by up to 0.2% and shifts atoms by up to 0.02 Å, which is averaged out in the structure that is given."]}}